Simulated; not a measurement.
{"formula": "UGeS", "space_group": "P4/nmm", "property": "orbital make-up of the electronic states", "method": {"name": "r²SCAN, with Löwdin's projections of the states", "program": "our DFT code", "known_error": "In our tests on 61 crystals, our DFT code and VASP agreed within 0.05 eV on a centre and 1 point on a share nine times in ten, but another choice of orbitals often changes a share by 10 to 60% of itself, and typically moves a centre by 0.1 eV, or by 0.3 for an early metal's d and 0.7 for a metal's p."}, "notes": ["Our DFT code projects the states on free atoms' orbitals, made orthogonal by Löwdin's method, and our own script averages over energy, so counts and shares are approximate.", "A shell's centre is the mean energy of the middle 80% of its filled states, over all its element's atoms, and its marks are the means around their 10% and 90% points. Its count includes its share of the bonds, so a formally empty shell has one too.", "Energies are from the Fermi level, and states are counted down to −12 eV, or −17 for U 6d, Ge 4s, Ge 4p and S 3p. A shell may have gaps between its marks, so its centre is a mean and needn't be a level. Weight in a distant band can pull a mark far out, and the centre too.", "In reality the 5f states of U are much changed by spin–orbit coupling and by correlation, which are left out, so their figures are only a rough guide.", "Densities of states are of both spins, and are converged to about 5%, except beside narrow peaks and in dips. Those at the Fermi level are averaged over about 0.1 eV, so beside a steep edge they take in its tail.", "The rest of the states lies in shells that aren't named, such as most elements' outer s, or in no orbital, as between the atoms. Most metals' empty p shells aren't projected on, so their neighbours' counts and shares take in part of that weight.", "The d shell of U is wide enough to take in part of the neighbours' states, so its weight in the filled states and at the Fermi level can be too high.", "The remaining notes are on the crystal's structure and ground state.", "A partly filled 5f shell has several states in r²SCAN, and a calculation can end in one that is up to 0.1 eV per atom above the lowest, with another gap and another ranking of the magnetic orders. In our tests, r²SCAN's volumes for metals with moments on uranium ran from 4% too small to 7% too large.", "DFT can miss strong correlation in the 5f bands of uranium, so the real states at the Fermi level may be quite different.", "r²SCAN can give a metal moments that are too large, or that the real one lacks, and can choose the wrong order."], "caution": "The crystal's structure or ground state is in some doubt; see the notes after the results.", "structure": {"origin_choice": 2, "cell": {"a": 3.852, "c": 8.551}, "sites": [["U", "2c", 0.25, 0.25, 0.2881], ["Ge", "2a", 0.75, 0.25, 0], ["S", "2c", 0.25, 0.25, 0.6288]], "relaxed_in": "r²SCAN", "starting_structure": "a calculated one from the Materials Project"}, "values": {"filled_shells": {"U 6d": {"electrons_per_atom": 2.5, "centre_eV": null, "lower_mark_eV": null, "upper_mark_eV": -0.8}, "U 5f": {"electrons_per_atom": 2.9, "centre_eV": -0.59, "lower_mark_eV": -2.8, "upper_mark_eV": -0.1}, "Ge 4s": {"electrons_per_atom": 1.3, "centre_eV": -7.95, "lower_mark_eV": -10.5, "upper_mark_eV": -3.8}, "Ge 4p": {"electrons_per_atom": 2.6, "centre_eV": -2.44, "lower_mark_eV": null, "upper_mark_eV": -0.7}, "S 3p": {"electrons_per_atom": 4.3, "centre_eV": -4.03, "lower_mark_eV": -5.3, "upper_mark_eV": -2.6}}, "states_at_the_fermi_level_per_eV_per_atom": 0.91, "mean_states_per_eV_per_atom_in_ranges_from_the_fermi_level": {"−1.5 to 0 eV": 1.02, "−0.3 to 0 eV": 1.04, "0 to 0.3 eV": 0.71, "0 to 1.5 eV": 0.96}, "shares_at_the_fermi_level_percent": {"U 5f": 81, "Ge 4p": 7, "U 6d": 6, "S 3p": 3, "Ge 4s": 1, "the rest": 1}, "states_at_the_fermi_level_per_eV_per_atom_of_its_element": {"U 6d": 0.17, "U 5f": 2.21, "Ge 4s": 0.038, "Ge 4p": 0.2, "S 3p": 0.076}}, "ground_state": {"method": "r²SCAN", "program": "our DFT code", "energy_above_hull_meV_per_atom": 0, "magnetic_order": "antiferromagnetic"}, "notes_on_the_results": {"notes": ["Part of U 6d lies far down, among the s bands, which pull its lower mark down to −11.4 eV, and can pull its centre too, which comes out at −4.00 eV, so neither is given as a value.", "Part of Ge 4p lies far down, among the s bands, which pull its lower mark down to −7.5 eV, so that isn't given as a value.", "Within 1.5 eV of the Fermi level the density of states, per eV and atom and averaged over about 0.1 eV, is highest (2.34) at +1.45 eV. Within 1.5 eV of the Fermi level it is lowest (0.40) at +0.65 eV.", "The remaining notes are on the crystal's structure and ground state.", "The ground state's moments on uranium are the spins alone, without the orbital moments that spin–orbit coupling brings. The real moments on uranium, and their order, may be quite different, and in many such metals they vanish."]}, "run_times": {"this_property": ["Our DFT code, r²SCAN single point with density of states (12 atoms, 243 k-points, 1,156-point k-mesh for the density of states, spin-polarised): 49 s on 16 vCPUs (AMD EPYC)."]}}